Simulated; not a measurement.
{"formula": "Hg2(AsO4)F", "space_group": "C2/c", "property": "point defect", "of": {"defect": "interstitial O"}, "method": {"name": "r²SCAN supercell at one k-point, searched from several starting structures in PBEsol, corrected for its size, and set against HSE06's band edges", "program": "VASP 6.6.1, with our DFT code for the band edges and the permittivity, and pydefect 0.10.1 for the correction"}, "notes": ["Charges from +2 to −2 were calculated, in a supercell of 96 atoms whose images lie 11.8 Å apart. There, at one mean-value k-point, away from Γ, VASP relaxed 23 defect structures with PBEsol, and then, with r²SCAN, the best at each charge that the defect held. A relaxation stops, often at its first step in the second functional, once it is predicted to gain under 4 meV more in the first or 8 meV in the second, and that gain is counted. One that runs out of steps may have up to 50 meV left. The size correction (after Kumagai and Oba) uses a static permittivity of 10.7 to 15.9 by axis.", "The remaining notes are on the crystal's structure and ground state.", "The gap in r²SCAN is typically 20 to 30% too narrow, by our tests."], "caution": "Some of these results are doubtful; see the notes after them.", "values": {"host_band_gap_eV": 2.21, "stable_charges": [2, 1, 0, -1, -2], "transition_levels": [{"charges": "+2/+1", "above_valence_band_eV": 0.16, "below_conduction_band_eV": 2.04}, {"charges": "+1/0", "above_valence_band_eV": 0.96, "below_conduction_band_eV": 1.24}, {"charges": "0/-1", "above_valence_band_eV": 1.73, "below_conduction_band_eV": 0.47}, {"charges": "-1/-2", "above_valence_band_eV": 1.74, "below_conduction_band_eV": 0.47}], "formation_energy_with_fermi_level_at_valence_band_top_eV": {"+2": 1.29, "+1": 1.45, "0": 2.42, "-1": 4.15, "-2": 5.88}, "formation_energy_with_fermi_level_in_mid_gap_eV": 2.42, "growth_for_these_energies": {"chemical_potentials_from_elements_at_0_K_eV": {"O": -0.59}, "in_equilibrium_with": ["solid Hg₃(AsO₄)₂ from the Materials Project", "solid HgF from the Materials Project", "solid HgAs₂O₆ from the Materials Project"]}, "unpaired_electrons": {"+2": 0, "+1": 1, "0": 0, "-1": 1, "-2": 0}, "capture_of_a_carrier": {"charge_before": 1, "captures": "electron", "zero_phonon_line_eV": 1.24, "relaxation_energy_eV": 1.33, "mean_phonon_energy_meV": null, "huang_rhys_factor": null, "classical_barrier_to_nonradiative_capture_eV": null, "emission_peak_if_radiative_eV": null, "emission_width_at_300_K_eV": null}}, "structure": {"cell": {"a": 14.915, "b": 6.748, "c": 11.815, "beta": 124.04}, "sites": [["Hg", "8f", 0.0527, 0.2473, 0.4868], ["Hg", "8f", 0.1518, 0.3871, 0.8414], ["As", "8f", 0.1777, 0.1076, 0.3053], ["O", "8f", 0.0852, 0.0593, 0.1381], ["O", "8f", 0.1358, 0.2995, 0.3575], ["O", "8f", 0.1878, 0.0847, 0.904], ["O", "8f", 0.2034, 0.3414, 0.6752], ["F", "8f", 0.0124, 0.4147, 0.8913]], "relaxed_in": "r²SCAN", "starting_structure": "a guess, made by putting other elements into another crystal's structure, and relaxing or resizing it with learned potentials"}, "ground_state": {"method": "r²SCAN", "program": "our DFT code", "energy_above_hull_meV_per_atom": 0, "magnetic_order": "none"}, "notes_on_the_results": {"notes": ["Aligned by the mean electrostatic potential, HSE06's valence-band top lies 0.70 eV below r²SCAN's, and its conduction-band bottom 0.39 eV above r²SCAN's, whose gap is 1.11 eV with the supercell's settings. These values leave out spin–orbit coupling, which narrows the ground state's gap by 0.05 eV. Unless it is said below, a deep level stays put while those edges move, so its depth changes by that edge's shift.", "At a charge of −2, it has 1 As at 1.83 Å and 1 Hg at 2.18 Å. At a charge of −1, with one unpaired electron and 78% of the atoms' spin on three O, it has 1 As at 1.85 Å and 2 Hg at 2.28 Å. At a charge of 0, it has 1 O at 1.48 Å, and one O atom has moved 0.8 Å away from it. At a charge of +1, with one unpaired electron and 83% of the atoms' spin on two O, it has 1 O at 1.32 Å, and one As atom has moved 1.0 Å away from it. At a charge of +2, it has 1 O at 1.31 Å, and one As atom has moved 1.0 Å away from it.", "By these energies the crystal can't form from F₂ and O₂ at 1000 K and 1 bar (−1.09 eV for F and −1.10 eV for O), so the growth that needs the least of those gases is taken, whether or not it is the best. From its element at 0 K, whatever else that would form, it costs 0.59 eV less.", "At a charge of +1 the defect can capture an electron from the conduction-band bottom, which frees 1.24 eV. The atoms then rearrange, by 20.0 amu^½ Å in mass-weighted distance, and give 1.33 eV to phonons, which is more than that, so it gives off no light. Of that relaxation, 0.26 eV is the correction for the cell's size, mostly for the ions' polarisation beyond it. The motion and its forces are only those within the cell. An atom moves by 1.5 Å or more, so that distance is too long if a like site lies nearer. By the forces that set off that motion, the phonons' mean energy is 53 meV, and so the Huang–Rhys factor is 25. The two states' parabolas cross 0.00 eV up, which is the classical barrier to capture without light. Any error in HSE06's gap passes into these energies. One pair of parabolas doesn't describe so long a move, so the phonons' energy, the Huang–Rhys factor and the barrier can't be trusted. In our tests in GaN, this method's emission peaks were 0.15 to 0.9 eV too low.", "That near the valence-band top, and at so high a charge, (+2/+1) may not lie in the gap at all, given the error of the correction for the cell's size. Not every starting structure settled in the search for a distortion that traps a hole at a charge of −2, so a lower state at a charge of −1 may have been missed.", "These further numbers aren't settled. At a charge of −1 the search for a trapped hole found one that is bound by 1.72 eV, but its level reached the gap's other edge, where this method can't follow it.", "The level (+2/+1) lies inside r²SCAN's own valence band, and would leave the gap if it moved with that edge to HSE06's. The charge −1 is stable by only 0.01 eV, which is within this method's error, so it may not be stable at all. Each charge's spin was chosen at a k-point that splits degenerate levels, and in PBEsol unless another came close there, so a higher one may be the true one. Only its likeliest places were calculated, so a lower one may have been missed. Only the nearest neighbours are listed, so longer bonds may be left out."], "on_the_method": {"known_error": "This sort of defect wasn't checked systematically, but donors' levels deeper than 0.1 eV were 0.4 eV from measured ones on average, and anion vacancies' 0.6 eV; formation energies were 0.5 eV off for Schottky and Frenkel pairs, nearly all in halides, and a like calculation of neutral oxygen vacancies was 0.8 eV off."}}, "run_times": {"this_property": ["Our DFT code, r²SCAN single point (32 atoms, 24 k-points): 27 s on 4 vCPUs (Intel Xeon).", "Our DFT code, r²SCAN single point (32 atoms, 72 k-points): 18 s on 16 vCPUs (Intel Xeon).", "Our DFT code, HSE06 single point with band energies (32 atoms, 45 k-points, bands at 1 k-point): 8.7 min on 32 vCPUs (Intel Xeon).", "Our DFT code, r²SCAN single point with band energies (32 atoms, 45 k-points, bands at 4 k-points): 13 s on 16 vCPUs (AMD EPYC).", "Our DFT code, r²SCAN DFPT Γ-point phonons, permittivity and Born charges with their ground state (32 atoms, 60 k-points, further k-points of its own for the field's response): 14 min on 16 vCPUs (Intel Xeon).", "pydefect, finite-size charge corrections, 29 runs: 1 to 4 s each on 4 vCPUs, summing to 71 s.", "Its runs, timed or not, include those on the perfect crystal, and any on an element, but not those behind its hull of competing phases."]}}